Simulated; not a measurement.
{"step": "cyclo[C(CH2CH3)CH2CH2CH2CHCH]* → cyclo[C(CH2CH3)CH2CH2CHCHCH]* + H*", "face": "Mo(321)", "about": "Part of a network of reactions for the thermal atomic layer deposition of Mo on itself. The slab was cut from the crystal at rev-vdW-DF2's lattice (a = 3.149 Å), and is 8.2 Å thick, with its lowest 45% of atoms held. It has narrow (110) terraces, between close-packed steps. In rev-vdW-DF2's tests of this slab with Cl, CO and an adatom, a finer k-mesh than the energies' moved an energy of adsorption by up to 0.02 eV (0.9%), a wider cell (where the site was the same) by 0.010 eV (0.5%), and more held layers by 0.007 eV (0.4%), where the percentages are of those energies' mean size.", "method": "Plane-wave PAW DFT in our DFT code. rev-vdW-DF2 made the structures and vibrations, from starts that learned potentials proposed, and r²SCAN+rVV10, optB88-vdW and RPBE are single points on those structures. optB88-vdW is close kin to rev-vdW-DF2, so their agreement shows little, and RPBE has no dispersion, so it binds large fragments too weakly. A star marks what is adsorbed. Each fragment is alone in its cell on a clean face, where a film that grows is crowded and rough. Energies are electronic, with no zero-point energy unless they say so. The slab is Mo66, with its lowest 30 atoms held, in a cell of 1.11 nm² by 25 Å, with a dipole correction. Its k-mesh is 2×2 shifted for structures and 3×3 for energies, which are extrapolated from a Gaussian smearing of 0.2 eV. Each energy had a search for lower electronic states. rev-vdW-DF2's also tested for a magnet, and the other methods have spin only where it found one. Wavenumbers are with the slab held still, so by the reduced mass the stretch of a bond to one of its atoms is too low, by up to about half where that atom is much the lighter. Reactants and products are each at their lowest found, and apart, from runs that aren't among those timed here. Atoms count as bonded within 1.22 times the sum of their covalent radii plus 0.1 Å, and hollows of different stacking aren't told apart.", "search": "The learned potential PET-MAD began 18 scans and 40 guesses with the bonds half made, and refined the lowest, which it also tried at 24 other places. Another learned potential climbed from 32 copies of the lowest tops. DFT tried 4 of the lowest paths, and a lower one may exist. Moves between sites and conformers are taken to be faster than the step. One calculator jumped between all these structures, which is the likely cause of any warning on its trajectory's energy.", "known_errors": ["Against 15 barriers of small molecules on Ru, Rh, Ir and NiAl, derived from measurements (three are those of functionals that match molecular beams, one of them RPBE), the mean absolute error was 0.41 eV (46% of the mean size) in rev-vdW-DF2, 0.50 (55%) in r²SCAN+rVV10, 0.35 (39%) in optB88-vdW and 0.16 (18%) in RPBE. On average rev-vdW-DF2 put the 7 from the gas 0.56 eV (77%) too low, the 5 splittings on the surface 0.29 eV (31%) too low and the 3 recombinations 0.28 eV (22%) too high. In rev-vdW-DF2, 29 differences between them of over 0.2 eV (0.87 on average) were 58% off, and 86% had the right sign. So rev-vdW-DF2 missed our pass mark (0.2 eV and 25%, with differences under 50% off and 85% right in sign). RPBE met it. Trends between faces are barely tested. No measured case had a halogen, a precursor or a large ligand, or was on Mo or a silicide.", "A random 162 steps were searched again on PET-MAD alone, about three times as hard and from another seed. In rev-vdW-DF2 its top was over 0.1 eV lower (about 14% of a typical barrier) in 24, and that much higher in 11. Only 10 of the lower ones were converged saddles that lead to the products, and those were at most 0.5 eV lower.", "As a test of the program alone, VASP made r²SCAN+rVV10 single points on the same structures for 1099 steps of smaller fragments without spin. Its barriers differed from our DFT code's by a mean 0.004 eV (0.6% of their mean size), and by at most 0.03."], "outcome": "The top is a saddle that was converged on DFT's forces, with a negative curvature along its mode. DFT relaxations from its two sides gave the structures before and after it. Those could stop at 0.05 eV/Å, so either may be a shelf and no true minimum.", "top_above_the_reactants_eV": {"rev-vdW-DF2": 0.6, "r²SCAN+rVV10": 0.61, "optB88-vdW": 0.72, "RPBE": 0.94, "range": "0.34 eV, 47% of their mean size (0.12 eV without RPBE)"}, "reaction_energy_eV": {"rev-vdW-DF2": -0.46, "r²SCAN+rVV10": -0.56, "optB88-vdW": -0.38, "RPBE": -0.15, "range": "0.41 eV, 106% of their mean size (0.18 eV without RPBE)", "signs": "agree"}, "rates": {"about": "By transition-state theory, at kT/h over the highest in free energy of the top and the two sides, with no tunnelling, diffusion or count of equivalent paths. Where two fragments meet, a constant is per site, and is to be multiplied by both coverages. The adsorbate's atoms vibrate harmonically on a rigid slab, with imaginary modes and those under 50 cm⁻¹ raised to that, which understates the entropy of what is loosely bound.", "°C": [200, 300, 400], "forward": {"rev-vdW-DF2_zero_point_change_to_the_top_eV": -0.18, "rev-vdW-DF2_prefactor_over_the_top_at_300_°C_per_s": "3.0e+12", "log10_rate_constant_per_s": {"rev-vdW-DF2": [8.0, 8.9, 9.5], "r²SCAN+rVV10": [7.8, 8.7, 9.3], "optB88-vdW": [6.7, 7.7, 8.5], "RPBE": [4.3, 5.8, 6.9], "range": [3.7, 3.1, 2.6], "range_without_RPBE": [1.3, 1.2, 1.0]}}, "backward": {"rev-vdW-DF2_zero_point_change_to_the_top_eV": -0.02, "rev-vdW-DF2_prefactor_over_the_top_at_300_°C_per_s": "6.5e+12", "log10_rate_constant_per_s": {"rev-vdW-DF2": [1.7, 3.7, 5.1], "r²SCAN+rVV10": [0.5, 2.7, 4.2], "optB88-vdW": [1.2, 3.3, 4.7], "RPBE": [1.4, 3.4, 4.8], "range": [1.2, 1.0, 0.9], "range_without_RPBE": [1.2, 1.0, 0.9]}}}, "in_rev-vdW-DF2": {"apart": {"cyclo[C(CH2CH3)CH2CH2CH2CHCH]*": "C to 1 Mo (×2); H to 1 Mo; C to 2 Mo (×2)", "cyclo[C(CH2CH3)CH2CH2CHCHCH]*": "C to 1 Mo (×3); H to 1 Mo; C to 2 Mo (×2)", "H*": "H to 2 Mo"}, "along_the_path": {"before": {"eV_against_the_top_on_the_structures_mesh": -0.16, "parting_C13–H15_Å": 1.18, "bonded": "C to 2 Mo (×2); C to 1 Mo (×3); H to 1 Mo (×2)"}, "top": {"eV_against_the_top_on_the_structures_mesh": 0.0, "parting_C13–H15_Å": 1.52, "bonded": "C to 2 Mo (×2); C to 1 Mo (×3); H to 1 Mo (×2)"}, "after": {"eV_against_the_top_on_the_structures_mesh": -0.45, "parting_C13–H15_Å": 2.37, "bonded": "C to 2 Mo (×2); C to 1 Mo (×3); H to 3 Mo; H to 1 Mo"}}, "at_the_top": {"bonds_to_the_slab_Å": {"C8–Mo(s)": [2.38, 2.46], "C9–Mo(s)": [2.14], "C11–Mo(s)": [2.41, 2.6], "C13–Mo(s)": [2.39], "H15–Mo(s)": [1.82], "C19–Mo(s)": [2.56], "H21–Mo(s)": [2.0]}, "own_bonds_Å": {"C1–C5": 1.53, "C5–C8": 1.53, "C8–C9": 1.49, "C9–C11": 1.47, "C11–C13": 1.46, "C13–C16": 1.52, "C8–C19": 1.53, "C16–C19": 1.53, "C19–H21": 1.17}, "bader_charge_e": -1.01, "bader_charges_e": {"C1": 0.0, "C5": 0.05, "C8": -0.27, "C9": -0.24, "C11": -0.23, "C13": -0.11, "C16": 0.06, "C19": -0.04}, "work_function_eV": {"clean": 4.45, "with_it": 3.69}, "d_band_centre_of_the_bonded_atoms_when_clean_eV": -0.17, "largest_move_of_a_slab_atom_Å": 0.14, "wavenumbers_cm-1": "897i 71 83 107 120 134 208 225 236 275 297 384 392 428 464 504 546 577 652 707 720 768 836 852 910 922 947 982 1028 1035 1054 1069 1085 1095 1156 1178 1192 1223 1247 1266 1291 1300 1316 1327 1359 1416 1417 1434 1440 1538 1679 2174 2844 2861 2884 2903 2918 2933 2947 2962 2983 2995 3003", "structure_Å": "C1 0.00 0.00 2.82; H2 0.55 0.77 3.38; H3 0.36 0.05 1.77; H4 0.29 -0.98 3.22; C5 -1.50 0.24 2.89; H6 -1.72 1.26 2.52; H7 -1.83 0.23 3.95; C8 -2.37 -0.75 2.11; C9 -3.80 -0.33 2.06; H10 -4.16 0.42 2.78; C11 -4.77 -1.29 1.50; H12 -5.84 -0.99 1.59; C13 -4.51 -2.72 1.64; H14 -5.42 -3.32 1.77; H15 -4.05 -3.59 0.48; C16 -3.40 -3.06 2.61; H17 -3.15 -4.14 2.55; H18 -3.79 -2.87 3.63; C19 -2.13 -2.22 2.44; H20 -1.51 -2.29 3.34; H21 -1.46 -2.83 1.69; Mo(s) -3.19 0.21 0.09; Mo(s) -1.24 -1.63 0.11; Mo(s) -4.17 -2.17 -0.66"}}, "run_times": ["a search for a fragment's poses with the learned potential PET-MAD (87 atoms): 641 s on 16 vCPUs (AMD EPYC).", "a search for a step's saddles with the learned potential PET-MAD (87 atoms): 409 s on 16 vCPUs (AMD EPYC).", "rev-vdW-DF2 search for a saddle and its ends in our DFT code, with the learned potential PET-MAD choosing the steps, 2 runs (87 atoms): 590 to 2,167 s each on 16 vCPUs (AMD EPYC, Intel Xeon).", "rev-vdW-DF2 relaxation of a slab in our DFT code (66 atoms): 29 s on 16 vCPUs (AMD EPYC).", "rev-vdW-DF2 single point on a slab in our DFT code, with a search for lower electronic states, 3 runs (66 to 87 atoms): 16 to 354 s each on 16 vCPUs (AMD EPYC).", "r²SCAN+rVV10 single point on a slab in our DFT code, with a search for lower electronic states, 2 runs (66 to 87 atoms): 117 to 177 s each on 16 vCPUs (AMD EPYC).", "optB88-vdW single point on a slab in our DFT code, with a search for lower electronic states, 2 runs (66 to 87 atoms): 36 to 78 s each on 16 vCPUs (AMD EPYC, Intel Xeon).", "RPBE single point on a slab in our DFT code, with a search for lower electronic states, 2 runs (66 to 87 atoms): 34 to 44 s each on 16 vCPUs (AMD EPYC).", "searches for saddles and their ends with a learned potential, and not DFT (87 atoms): 27 s on one shared H100.", "rev-vdW-DF2 force constants of an adsorbate by finite differences in our DFT code, 4 runs (87 atoms): 416 to 1,505 s each on 16 vCPUs (AMD EPYC, Intel Xeon)."]}